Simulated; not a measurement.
{"formula": "Zn2Sn2AsP3", "space_group": "C2", "property": "Seebeck coefficient against doping and temperature", "of": {"carriers": "electrons"}, "method": {"name": "Boltzmann equation at a constant relaxation time, on r²SCAN's bands with spin–orbit coupling", "program": "The DFT code and BoltzTraP2 26.3.1", "known_error": "In our tests on 18 doped crystals with gaps under 1 eV in r²SCAN, it missed 76 measured coefficients by 24 μV/K in the median, and nine in ten by under 100."}, "notes": ["BoltzTraP2 interpolated the bands from 572 k-points that symmetry leaves distinct, and misses further points near the edges by about 2 meV.", "Each mass is that of one parabolic band with as many electrons and the same conductivity or Seebeck coefficient.", "The values without an axis are for grains of all orientations side by side. In so low a symmetry the axes are the conductivity's principal ones, which are found anew at each doping and temperature.", "While one sign of carrier conducts, the coefficient depends on how the relaxation time changes with energy, and not on its length. The second set of values has scattering in proportion to the density of states, which in doped crystals missed measurements by more, nearly always falling short, and sometimes had the wrong sign.", "Doping only moves the Fermi level in the static crystal's bands, which is crude at 10²¹ per cm³. Phonon drag and polarons are left out, and whether the crystal can be so doped or so heated isn't calculated."], "caution": "Some of these results are doubtful; see the notes after them.", "values": {"net_doping_per_cm3": [1e+18, 1e+19, 1e+20, 1e+21], "seebeck_coefficient_microvolt_per_K": {"300 K": [-184, -67, -90, null], "600 K": [-315, -185, -158, null], "900 K": [-479, -316, -219, null]}, "seebeck_coefficient_with_scattering_by_density_of_states_microvolt_per_K": {"300 K": [-132, -16, 30, null], "600 K": [-217, -55, 47, null], "900 K": [-306, -125, 9, null]}, "seebeck_coefficient_by_axis_microvolt_per_K": {"best conducting": {"300 K": [-184, -67, -90, null], "600 K": [-315, -185, -158, null], "900 K": [-480, -317, -221, null]}, "second": {"300 K": [-184, -68, -90, null], "600 K": [-316, -186, -158, null], "900 K": [-482, -319, -221, null]}, "third": {"300 K": [-184, -67, -90, null], "600 K": [-315, -184, -156, null], "900 K": [-475, -312, -212, null]}}, "conductivity_over_relaxation_time_1e18_per_ohm_m_s": {"300 K": [0.3, 2.4, 13, null], "600 K": [0.24, 2.0, 12, null], "900 K": [0.16, 1.5, 11, null]}, "conductivity_over_relaxation_time_by_axis_1e18_per_ohm_m_s": {"best conducting": {"300 K": [0.31, 2.5, 14, null], "600 K": [0.25, 2.0, 13, null], "900 K": [0.17, 1.5, 11, null]}, "second": {"300 K": [0.31, 2.4, 14, null], "600 K": [0.25, 2.0, 13, null], "900 K": [0.17, 1.5, 11, null]}, "third": {"300 K": [0.28, 2.2, 12, null], "600 K": [0.22, 1.8, 11, null], "900 K": [0.15, 1.3, 9.8, null]}}, "undoped_seebeck_coefficient_microvolt_per_K": {"600 K": -504, "900 K": -292}, "undoped_seebeck_coefficient_with_scattering_by_density_of_states_microvolt_per_K": {"600 K": -797, "900 K": -528}, "undoped_seebeck_coefficient_by_axis_microvolt_per_K": {"best conducting": {"600 K": -432, "900 K": -250}, "second": {"600 K": -515, "900 K": -303}, "third": {"600 K": -579, "900 K": -330}}, "undoped_conductivity_over_relaxation_time_1e18_per_ohm_m_s": {"600 K": 0.00028, "900 K": 0.013}, "undoped_conductivity_over_relaxation_time_by_axis_1e18_per_ohm_m_s": {"best conducting": {"600 K": 0.0003, "900 K": 0.014}, "second": {"600 K": 0.00028, "900 K": 0.013}, "third": {"600 K": 0.00025, "900 K": 0.012}}, "undoped_carriers_of_each_sign_per_cm3": {"600 K": 910000000000000.0, "900 K": 5.9e+16}, "fermi_level_above_the_conduction_band_bottom_eV": {"300 K": [0.03, 0.17, 0.34, null], "600 K": [-0.04, 0.12, 0.3, null], "900 K": [-0.16, 0.03, 0.24, null]}, "conductivity_mass_in_electron_masses": {"300 K": [0.094, 0.12, 0.21, null], "600 K": [0.12, 0.14, 0.23, null], "900 K": [0.18, 0.19, 0.26, null]}, "seebeck_mass_in_electron_masses": {"300 K": [0.084, 0.11, 0.68, null], "600 K": [0.12, 0.2, 0.71, null], "900 K": [0.3, 0.39, 0.81, null]}, "highest_power_factor_over_relaxation_time_1e10_W_per_m_K2_s": {"300 K": 14, "600 K": 53, "900 K": 99}, "doping_at_that_power_factor_per_cm3": {"300 K": 6e+20, "600 K": 7e+20, "900 K": 9e+20}, "seebeck_coefficient_at_that_power_factor_microvolt_per_K": {"300 K": -50, "600 K": -94, "900 K": -120}, "with_a_coefficient_of_at_least_100_microvolt_per_K": {"highest_power_factor_over_relaxation_time_1e10_W_per_m_K2_s": {"300 K": 1.1, "600 K": 51}, "doping_at_that_power_factor_per_cm3": {"300 K": 2e+18, "600 K": 6e+20}, "seebeck_coefficient_at_that_power_factor_microvolt_per_K": {"300 K": -132, "600 K": -101}}, "gap_of_these_bands_eV": 0.96}, "structure": {"cell": {"a": 12.781, "b": 5.695, "c": 5.71, "beta": 116.55}, "sites": [["Zn", "4c", 0.1293, 0, 0.8695], ["Sn", "4c", 0.1256, 0.512, 0.379], ["As", "2a", 0, 0.229, 0], ["P", "2b", 0, 0.7797, 0.5], ["P", "4c", 0.2501, 0.2582, 0.7693]], "relaxed_in": "r²SCAN", "starting_structure": "a calculated one from the Open Quantum Materials Database"}, "ground_state": {"method": "r²SCAN", "program": "dft", "energy_above_hull_meV_per_atom": 3, "magnetic_order": "none"}, "notes_on_the_results": {"notes": ["The bands have a gap of 0.96 eV, against a gap of 1.00 eV without spin–orbit coupling.", "Within 0.3 eV of their bottom, the conduction bands have minima at Γ (one valley), at the zone-boundary point k = (0.5, 0.5, −0.5) (2 valleys, 0.27 eV higher) and at the zone-boundary point k = (0.5, 0.5, −0.5) (2 valleys, 0.29 eV higher). Here k is in the reciprocal axes of the conventional cell. Valleys with a barrier of under 15 meV between them count as one.", "The undoped values hang on the gap, and the coefficient above all on the assumption that electrons and holes have the same relaxation time. At 600 and 900 K they hold only for a perfect crystal, since a real one's defects can outnumber so few carriers. At 600 K the coefficient can be tens of μV/K off, since the sums count no state over 18 kT from the Fermi level. At 300 K the gap is too wide for the sums to give them.", "A null Seebeck coefficient at one doping is where the Fermi level would lie over 0.5 eV beyond the gap, which wasn't calculated.", "The highest power factor is sought among the dopings of 10¹⁷ to 10²¹ per cm³ that give the coefficient the carriers' own sign, and leave the Fermi level within 0.5 eV of the gap. At 300, 600 and 900 K it is still rising at one of those limits. At 300 and 600 K its coefficient is under 100 μV/K in size, so the carriers' own conduction of heat would leave a poor thermoelectric.", "The remaining notes are on the crystal's structure and ground state.", "At its size, the gap in r²SCAN is typically 20 to 40% too narrow, by our tests, and can be under half the real one."]}, "run_times": {"this_property": ["r²SCAN+SOC single point with band energies, 4 runs (8 atoms, 96 k-points): from 24 s (bands at 58 k-points) to 61 s (bands at 262 k-points) on 16 vCPUs (AMD EPYC), summing to 2.8 min.", "BoltzTraP2, band interpolation and Boltzmann transport (8 atoms, 14 bands, 572 irreducible k-points): 21 s on 4 vCPUs (AMD EPYC).", "BoltzTraP2, band interpolation and search for valleys (8 atoms, 14 bands, 572 irreducible k-points): 19 s on 4 vCPUs (AMD EPYC).", "Together these used 47 vCPU-minutes."]}}